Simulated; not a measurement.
{"formula": "K3MnCr2Se6", "space_group": "C2/m", "property": "relaxed structure and formation energy", "method": {"name": "r²SCAN", "program": "dft", "known_error": "On magnetic metals in our tests, it missed measured formation enthalpies by 0.08 eV per atom and volumes by 2% on average. Its competing phases and elements may have used any of our builds. Put on one zero, their energies agreed within 0.13 meV per atom in nine of ten, but about one magnetic run in fifty ended in another state."}, "notes": ["A learned potential took the relaxation's first steps, and DFT finished it. No distortion of lower symmetry was looked for, except any that an order of spins or orbitals brings, so the crystal may be unstable against one.", "The hull is built from a list of measured and predicted phases of these elements, in the same method. Most of those were relaxed by a learned potential and then loosely by DFT, which in a few left the potential's cell as it was.", "In our tests the cohesive energies of 22 transition metals missed by 0.4 eV per atom on average, and a compound carries its elements' errors in proportion.", "The states at the Fermi level are averaged over about 0.1 eV.", "A label such as K1 counts that element's sites, in the structure's order.", "Our list of phases has no other structure of this formula, so none was compared.", "Without a U, r²SCAN can turn an insulating sulfide or selenide with moments into a metal, as r²SCAN did GaV₄S₈ in our tests, though most such metals had no gap in HSE06 either.", "r²SCAN can give a metal moments that are too large, or that the real one lacks, and can choose the wrong order."], "caution": "Some of these results are doubtful; see the notes after them.", "structure": {"cell": {"a": 6.635, "b": 11.645, "c": 7.717, "beta": 106.22}, "sites": [["K", "2a", 0, 0, 0], ["K", "4g", 0, 0.3367, 0], ["Mn", "2d", 0, 0.5, 0.5], ["Cr", "4h", 0, 0.1684, 0.5], ["Se", "4i", 0.2263, 0, 0.6748], ["Se", "8j", 0.2319, 0.3283, 0.6855]], "relaxed_in": "r²SCAN", "before_relaxation": {"source": "a calculated one from the Alexandria database", "space_group": "C2/m", "cell": {"a": 6.717, "b": 11.646, "c": 7.764, "beta": 106.77}, "sites": [["K", "2a", 0, 0, 0], ["K", "4g", 0, 0.335, 0], ["Mn", "2d", 0, 0.5, 0.5], ["Cr", "4h", 0, 0.1668, 0.5], ["Se", "4i", 0.2215, 0, 0.6787], ["Se", "8j", 0.229, 0.3308, 0.6794]]}}, "values": {"formation_energy_eV_per_atom": -1.082, "energy_above_hull_meV_per_atom": 37, "cohesive_energy_eV_per_atom": 3.41, "band_gap_eV": 0.0, "states_at_fermi_level_per_eV_per_atom": 0.29, "unenhanced_sommerfeld_coefficient_mJ_per_K2_per_mol_of_atoms": 0.67, "density_g_per_cm3": 4.35, "volume_Å3_per_atom": 23.85, "magnetic_order": "ferromagnetic", "kind_of_order_is_decided_in_this_method": false, "net_moment_μB_per_formula_unit": 10.0, "dimensions_of_bonding": 3, "is_polar": false, "nearest_neighbours_Å": {"Mn–Se": 2.55, "Cr–Se": 2.58, "K–Se": 3.21}, "neighbours": {"K1": "6 Se at 3.26 Å", "K2": "6 Se (2 at 3.21, 2 at 3.22 and 2 at 3.27 Å)", "Mn": "6 Se (2 at 2.55 and 4 at 2.68 Å) [MnSe₆ octahedron, angles 84 to 96°]", "Cr": "6 Se (4 at 2.58 and 2 at 2.61 Å) [CrSe₆ octahedron, angles 82 to 96°]", "Se1": "1 Mn at 2.55 Å, 2 Cr at 2.61 Å and 3 K (1 at 3.26 and 2 at 3.27 Å)", "Se2": "2 Cr at 2.58 Å, 1 Mn at 2.68 Å and 3 K (1 at 3.21, 1 at 3.22 and 1 at 3.26 Å)"}, "shortest_distances_of_other_pairs_Å": {"K–K": 3.8, "Cr–Cr": 3.82, "Mn–Cr": 3.85}, "lowest_mixture_of_other_formulas": [{"formula": "KCrSe2", "space_group": "R-3m", "share_of_atoms": 0.6, "formation_energy_eV_per_atom": -1.127, "structure_is_by_analogy": true}, {"formula": "K2Mn3Se4", "space_group": "Ibam", "share_of_atoms": 0.225, "formation_energy_eV_per_atom": -1.195, "structure_is_by_analogy": true}, {"formula": "K2MnCr2Se6", "space_group": "C2/m", "share_of_atoms": 0.092, "formation_energy_eV_per_atom": -1.027, "structure_is_from": "Alexandria"}, {"formula": "K2Se3", "space_group": "Cmc2_1", "share_of_atoms": 0.083, "formation_energy_eV_per_atom": -0.954, "structure_is_from": "the Materials Project"}], "energy_above_that_mixture_meV_per_atom": 37}, "notes_on_the_results": {"notes": ["Through its 6 Se, Mn shares edges with 6 Cr. Through its 6 Se, Cr shares edges with 3 Mn and 3 Cr. That count leaves out K.", "The formation energy is relative to bcc K, antiferromagnetic δ-Mn (lower in r²SCAN than its usual form), antiferromagnetic bcc Cr and trigonal Se.", "The magnetic order is undecided, since the lowest states are too close to rank with confidence.", "Its Fermi level lies about 0.2 eV below a gap of about 0.8 eV, with 1 hole between them for every 12 atoms."]}, "run_times": {"relaxation_and_ground_state": ["The learned potential PET-OMat, first guess at the structure, which DFT may not use (12 atoms): 7 s on 4 vCPUs (Intel Xeon).", "r²SCAN single point (12 atoms, 40 k-points, spin-polarised): 34 s on 4 vCPUs (Intel Xeon).", "r²SCAN single point, 22 runs (spin-polarised): from 8 s (12 atoms, 108 k-points, light settings) to 3.2 min (48 atoms, 96 k-points) on 16 vCPUs, summing to 15 min.", "r²SCAN relaxation, 2 runs (spin-polarised): 87 s (12 atoms, 180 k-points, 9 steps) and 2.8 min (48 atoms, 20 k-points, 7 steps) on 16 vCPUs (Intel Xeon).", "r²SCAN single point with band energies, 2 runs (12 atoms, 384 k-points, spin-polarised): 42 s (bands at 18 k-points) and 75 s (bands at 227 k-points) on 16 vCPUs.", "Together these used 5.6 vCPU-hours."]}}